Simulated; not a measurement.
{"formula": "ErMoB4", "space_group": "Pbam", "property": "band gap", "method": {"name": "HSE06, without phonons or spin–orbit coupling", "program": "our DFT code", "known_error": "In our tests on six semiconductors with 4f electrons in the core, HSE06's gap was narrower than the measured one, mostly an edge of absorption, by 0.35 eV on average and by up to 0.6."}, "notes": ["HSE06's band edges were sought on its k-mesh, at points where the ground state's bands lie at or near their edges, and where its own levels pointed to a narrower gap. So a place that symmetry doesn't fix is usually taken from those bands, and is only rough.", "Real 4f levels can lie within the gap, and absorb light below it.", "Coordinates of k are in the reciprocal axes of the conventional cell.", "The remaining notes are on the crystal's structure and ground state.", "Er is calculated as trivalent, with its 4f electrons held in the core, so their moment and levels are left out. Its PAW file is pslibrary's, regenerated with an added f projector that was set by agreement with VASP."], "structure": {"cell": {"a": 5.993, "b": 11.574, "c": 3.6}, "sites": [["Er", "4g", 0.1277, 0.1494, 0], ["Mo", "4g", 0.1293, 0.4167, 0], ["B", "4h", 0.0235, 0.694, 0.5], ["B", "4h", 0.1144, 0.5478, 0.5], ["B", "4h", 0.1329, 0.9682, 0.5], ["B", "4h", 0.2127, 0.8137, 0.5]], "relaxed_in": "r²SCAN", "starting_structure": "a calculated one from the Materials Project"}, "values": {"band_gap_eV": 0.53, "gap_type": "indirect", "valence_top_at": "near k = (0.27, 0, 0)", "conduction_bottom_at": "near k = (0.38, 0, 0.1)", "least_direct_gap_eV": 0.66, "least_direct_gap_at": "near k = (0.31, 0, 0)"}, "ground_state": {"method": "r²SCAN", "program": "our DFT code", "energy_above_hull_meV_per_atom": 0, "band_gap_eV": 0.33, "magnetic_order_without_4f_moments": "none"}, "notes_on_the_results": {"notes": ["At their nearest, the two edges' k-points lie 0.21 Å⁻¹ apart."]}, "run_times": {"this_property": ["Our DFT code, HSE06 single point with band energies (24 atoms, 64 k-points, bands at 6 k-points): 5.6 min on 16 vCPUs (AMD EPYC)."]}}